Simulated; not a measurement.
{"film": "amorphous In–Zn oxide (In:Zn = 5:1)", "defect": "one added H", "method": "Plane-wave PAW DFT in VASP 6.6.1, with the potentials In_d, Ga_d_GW, Zn, O and H, at 450 eV, in a periodic amorphous cell of about 72 metal atoms, made self-consistent at the one k-point (¼, ¼, ¼). Each run begins with a rough one in PBEsol, which in a charged cell gives a BRMIX warning, as it starts from neutral atoms. Every run is a single point at a structure that r²SCAN relaxed in our DFT code, in a cell that a learned potential had quenched. A defect's structure is a minimum from a search about one site. It needn't be the lowest there, nor its charge the stable one. The cell has one defect for about 100 O, and a uniform background cancels any charge. Its O are matched to the perfect film's by the least movement, which also names any vacant site, and a distance from the defect is from the nearest of that site and its H. r²SCAN and LAK are meta-GGAs, and HSE06 is a screened hybrid. A shift is a core electron's binding energy, as XPS sees it, less its element's mean in the perfect cell. An initial-state shift has no hole, and is that of the depth of r²SCAN's 1s level, for the metals too. A shift with the hole comes from the cost in total energy of taking an electron from one atom's O 1s, In 3d, Ga 2p or Zn 2p shell and out of the cell, while the valence electrons relax, without spin, and the atoms and the other core electrons are held. That cost less the 1s level's depth is set against its mean over eight O, or two atoms of that metal, drawn at random from the perfect cell, and the difference is added to the initial-state shift. A defect's cell is aligned with the perfect one on the levels of the half of the atoms that lie furthest from the defect. The atoms described are any hydroxyl's O, the nearest metal to any H on metal and, where electrons are trapped, the nearby metal or pair of metals whose spheres gain most s electrons in r²SCAN. Beside an H, those must also match the metals that hold the electrons in our DFT code. If that leaves no O or no metal, the most changed one is added, which is that within 4 Å whose 1s level the defect moves most, up or down. In, Ga and Zn count as bonded to O within 2.65, 2.35 and 2.5 Å, and to H within 2.45, 2.2 and 2.25, and H to O within 1.3.", "film's_making": "The film is modelled by 7 cubic, periodic and stoichiometric cells of 174 atoms, with no surface and no hydrogen of their own. A learned potential cooled each from a melt, at 30 K/ps from 1,900 to 700 K, at no pressure. Most compositions were cooled more slowly, but those like this one then tend to crystallise. 1 more of this film's cells was dropped for beginning to crystallise. r²SCAN relaxed the cells to zero pressure, though a cube keeps a shear stress of about 1 GPa, and aged them: it put a vacancy (neutral, and +2) or a proton at each O, or a hydride beside each metal atom, relaxed, undid that and relaxed again, and kept any form that was over 0.04 eV lower with no O–O or metal–metal bond. A wider search can still find lower ones. A sputtered or ALD film isn't made so, and its structure may differ.", "known_errors": "An initial-state shift can have the wrong sign beside a defect: in our first 450 or so defects, r²SCAN's hole added 0.4 to 1.0 eV at a hydroxyl, and took 0.3 to 1.0 eV from a metal with trapped electrons, 0.2 ± 0.1 from a hydride's metal and 0.1 ± 0.2 from an O beside a vacancy. Beside a charged defect that was alone, with no free carriers, the shifts would be roughly 0.2 eV higher for each positive charge and lower for each negative one, which can be 100% of them, and that isn't added. The few drawn atoms leave the zero of the shifts with a hole unsure by about 0.04 eV, or 8% of a shift of 0.5 eV. In five defects' cells, a cutoff of 600 eV or four k-points moved r²SCAN's shifts by at most 0.01 eV, or 2% of their mean size. Between gases, such shifts were within about 5% of those of PySCF with all electrons, though each metal had only two or three gases. No larger cell was tried, and no second code has repeated a film.", "lab_check": "Against hydroxyls' measured O 1s shifts in eight crystalline hydroxides and oxyhydroxides, r²SCAN's were 14% (0.16 eV) off on average, mostly too small, which passes our bar of 25%. LAK's and HSE06's were 12% off. In amorphous InGaZnO₄, ZnGa₂O₄ and ZnAl₂O₄, seven separations of O 1s from a metal's line, less the same in that metal's own oxide, were 92% (0.23 eV) off in r²SCAN, which misses that bar, though the sources themselves scatter by 0.1 to 0.3 eV. The shifts of metal–metal bonds in GaSe and InSe had the right sign and were 33% too small, but are too few for a test. No shift at a vacancy or a hydride was checked.", "series": "XPS shifts: added H atoms in amorphous In–Zn oxide (In:Zn = 5:1)", "cell": {"name": "cell 6, site 101", "atoms_with_no_defect": "In60 Zn12 O102", "side_Å": 13.24, "film's_density_g/cm³": 6.63}, "charge": "−1", "hydrogen_is": "H on metal", "atoms_within_4_Å_of_the_defect_or_described_below,_by_their_numbers_in_this_cell,_xyz_in_Å": "H 174: 0.00 0.00 0.00; In 48: 0.54 1.56 -0.86; In 9: -1.89 0.13 0.38; In 17: 0.89 -1.86 -1.08; O 101: 2.24 -0.02 -0.78; O 106: -1.35 -1.78 -0.90; O 120: 1.13 0.31 2.29; O 138: -1.31 2.21 0.48; O 77: -1.81 0.74 -1.91; O 147: -1.69 -0.95 2.23; In 19: 2.64 -0.65 1.29; O 99: 1.69 -2.48 0.72; O 94: 1.08 1.48 -2.88; O 137: 1.43 3.18 -0.01; Zn 60: -2.26 -1.06 -2.54; O 113: 1.11 -1.56 -3.14; In 41: -0.13 -0.77 3.63", "about_this_form": ["This form came from a search for H on metal, which usually isn't the lowest at this charge: in r²SCAN a hydroxyl beside a metal–metal bond is often lower."], "atoms": [{"line": "O 1s of atom 138", "is": "the most changed O within 4 Å", "neighbours_(and_how_many_O_each_metal_has)": "In at 2.13 Å (5 O), In at 2.16 Å (5 O), In at 2.28 Å (6 O), In at 2.38 Å (5 O)", "from_the_defect_Å": 2.61, "in_the_perfect_film": "In at 2.10 Å (5 O), In at 2.16 Å (5 O), In at 2.29 Å (6 O), In at 2.46 Å (6 O)", "moved_from_there_Å": 0.15, "initial-state_shift_in_r²SCAN_eV": -0.27, "of_which_the_change_from_the_perfect_film_eV": -0.3, "shift_with_the_hole_eV": {"r²SCAN": -0.42, "LAK": -0.43, "HSE06": -0.44}}, {"line": "In 3d of atom 48", "is": "the nearest metal to an H on metal", "neighbours": "O at 2.04, 2.08, 2.32, 2.38 and 2.52 Å; H at 1.87 Å; nearest metal In at 3.09 Å", "from_the_defect_Å": 1.87, "in_the_perfect_film": "O at 2.05, 2.12, 2.13, 2.29, 2.29 and 2.39 Å; nearest metal In at 2.99 Å", "moved_from_there_Å": 0.15, "initial-state_shift_in_r²SCAN_eV": -0.05, "of_which_the_change_from_the_perfect_film_eV": 0.31, "shift_with_the_hole_eV": {"r²SCAN": -0.3, "LAK": -0.32, "HSE06": -0.32}}], "other_atoms_within_4_Å": {"columns": "the atom (and its neighbours), its distance from the defect in Å, its initial-state shift in r²SCAN, and the change in that from the perfect film, in eV", "rows": ["In 9 (5 O and 1 H, was 5 O) 1.94 0.11 -0.26", "In 17 (5 O and 1 H, was 5 O) 2.33 0.27 0.29", "O 101 (In4, was In3) 2.37 -0.53 -0.15", "O 106 (In3Zn) 2.40 0.32 -0.27", "O 120 (In3) 2.57 -0.62 -0.01", "O 77 (In2Zn2, was In3Zn) 2.73 -0.45 -0.27", "O 147 (In3) 2.95 -0.57 -0.08", "In 19 (6 O) 3.01 -0.59 0.05", "O 99 (In3) 3.09 -0.37 0.14", "O 94 (In3) 3.41 -0.75 0.11", "O 137 (In3) 3.49 -0.17 0.07", "Zn 60 (4 O) 3.56 0.02 -0.17", "O 113 (In3) 3.68 -0.21 0.09", "In 41 (5 O) 3.72 -0.41 0.03"]}, "initial-state_shifts_in_r²SCAN_of_the_cell's_102_O": {"mean_change_from_the_perfect_film_of_the_10_within_4_Å_eV": -0.07, "greatest_eV": {"here": 0.58, "at_the_same_sites_in_the_perfect_film": 0.65}, "number_over_+0.8_eV": {"here": 0, "at_the_same_sites_in_the_perfect_film": 0}}, "rough_addition_to_the_shifts_beside_the_defect_if_it_were_alone,_with_no_background_or_free_carriers,_as_a_point_charge_in_the_film's_calculated_static_permittivity_eV": -0.17, "mean_seconds_for_one_hole_on_16_vCPUs,_with_the_last_two_starting_from_r²SCAN's_orbitals": {"the start in PBEsol": 223, "r²SCAN": 326, "LAK": 432, "HSE06": 2300}, "run_times": ["r²SCAN ground state, with core levels and field gradients, in VASP, 2 runs (174 to 175 atoms): 717 to 996 s each on 16 vCPUs (AMD EPYC, Intel Xeon).", "single points with a core hole in r²SCAN, then LAK, then HSE06, in VASP, 2 runs (175 atoms): 3,114 to 3,452 s each on 16 vCPUs (Intel Xeon).", "LAK ground state, with core levels and field gradients, in VASP (175 atoms): 554 s on 16 vCPUs (AMD EPYC).", "HSE06 ground state, with core levels and field gradients, in VASP (175 atoms): 2,858 s on 16 vCPUs (AMD EPYC)."]}